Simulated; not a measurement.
{"formula": "PrDyYb2S6", "space_group": "P2_1/m", "property": "electric field gradients and quadrupole couplings", "method": {"name": "r²SCAN+rVV10", "program": "our DFT code", "known_error": "In our tests on 74 crystals, none a known magnet or with a U, 83 quadrupole couplings lay typically 10% from the measured ones, but small ones can be far off, and in four salts with nearly degenerate d orbitals Fe's Mössbauer splittings were mostly 1.6 to 3 times too large."}, "notes": ["The gradients are for atoms at rest. Vzz is the tensor's principal value of largest size. A coupling is the size of eQVzz/h, for the isotope's tabulated quadrupole moment Q (Stone, IAEA, INDC(NDS)-0833, 2021). A site's number counts its element's sites in the structure's order.", "Spin–orbit coupling is left out, which can move the gradients at and beside Yb. In our tests it moved some heavy elements' by next to nothing, and Bi's in Bi₂Se₃ by over half.", "The gradients are those of the magnetic state, whose order, uneven filling of the orbitals or slight distortion can give a site a gradient or an asymmetry that the structure's symmetry forbids. Where it makes a site's atoms differ, the largest is given. An NQR line leaves out the hyperfine field of that order, which would split it.", "In our tests on five metals of lanthanides with 4f in the core, each relaxed in both codes, our DFT code's and VASP's gradients at atoms other than the lanthanide and Pt differed by up to a quarter, and small ones and their asymmetries by more.", "Any hyperfine field from the 4f moments of Pr and Dy is left out.", "The remaining notes are on the crystal's structure and ground state.", "Pr and Dy are calculated as trivalent, with their 4f electrons held in the core, so those moments and levels are left out. Their PAW files are pslibrary's, regenerated with an added f projector that was set by agreement with VASP.", "r²SCAN binds trivalent Yb too weakly, by about 0.6 eV for each Yb atom beyond its usual error, and divalent YbCl₂ by 0.4, in our tests against measurement. It also puts Yb's filled 4f levels too high, which narrows the gap of a compound of divalent Yb or closes it.", "The ground state's values with spin–orbit coupling are our DFT code's without it, plus the changes that VASP finds in r²SCAN, since our DFT code can't add it with our PAW files that hold 4f electrons in the core.", "r²SCAN+rVV10 can give a metal moments that are too large, or that the real one lacks, and can choose the wrong order."], "caution": "Some of these results are doubtful; see the notes after them.", "values": {"sites": {"Pr": {"Vzz_1e21_V_per_m2": null}, "Dy": {"Vzz_1e21_V_per_m2": null}, "Yb1": {"Vzz_1e21_V_per_m2": null}, "Yb2": {"Vzz_1e21_V_per_m2": null}, "S1": {"Vzz_1e21_V_per_m2": -1.15, "asymmetry": 0.29, "Vzz_axis": "towards a neighbouring Pr", "isotope": "33S", "quadrupole_coupling_size_MHz": 1.94, "highest_NQR_line_MHz": 0.982}, "S2": {"Vzz_1e21_V_per_m2": 1.75, "asymmetry": 0.92, "Vzz_axis": "towards a neighbouring Yb", "isotope": "33S", "quadrupole_coupling_size_MHz": 2.94, "highest_NQR_line_MHz": 1.67}, "S3": {"Vzz_1e21_V_per_m2": 2.01, "asymmetry": 0.62, "Vzz_axis": "towards a neighbouring Dy", "isotope": "33S", "quadrupole_coupling_size_MHz": 3.38, "highest_NQR_line_MHz": 1.79}, "S4": {"Vzz_1e21_V_per_m2": -1.82, "asymmetry": 0.5, "Vzz_axis": "at 68° to its shortest bond (to Yb)", "isotope": "33S", "quadrupole_coupling_size_MHz": 3.05, "highest_NQR_line_MHz": 1.59}, "S5": {"Vzz_1e21_V_per_m2": -2.33, "asymmetry": 0.72, "Vzz_axis": "along b", "isotope": "33S", "quadrupole_coupling_size_MHz": 3.91, "highest_NQR_line_MHz": 2.12}, "S6": {"Vzz_1e21_V_per_m2": 1.19, "asymmetry": 0.99, "isotope": "33S", "quadrupole_coupling_size_MHz": 1.99, "highest_NQR_line_MHz": 1.15}}}, "structure": {"cell": {"a": 10.884, "b": 3.967, "c": 11.261, "beta": 108.55}, "sites": [["Pr", "2e", 0.0535, 0.25, 0.1984], ["Dy", "2e", 0.6807, 0.25, 0.004], ["Yb", "2e", 0.1611, 0.25, 0.5843], ["Yb", "2e", 0.4454, 0.25, 0.3354], ["S", "2e", 0.1182, 0.25, 0.9614], ["S", "2e", 0.393, 0.25, 0.5548], ["S", "2e", 0.4784, 0.25, 0.1126], ["S", "2e", 0.7314, 0.25, 0.771], ["S", "2e", 0.8041, 0.25, 0.2549], ["S", "2e", 0.9176, 0.25, 0.5943]], "relaxed_in": "r²SCAN+rVV10", "starting_structure": "a calculated one from the Materials Project"}, "ground_state": {"method": "r²SCAN+rVV10", "program": "our DFT code", "energy_above_hull_meV_per_atom": 27, "magnetic_order_without_the_4f_moments_of_Pr_and_Dy": "antiferromagnetic", "kind_of_order_is_decided_in_this_method": false}, "notes_on_the_results": {"notes": ["In 10²¹ V/m², Vzz comes out as +2.64 (asymmetry 0.76) at Pr and −7.32 (asymmetry 0.11) at Dy. That isn't given as a value, since the 4f electrons are frozen as a round shell, which leaves out their own gradient.", "In 10²¹ V/m², Vzz comes out as +4.49 (asymmetry 0.52) at Yb1 and +4.46 (asymmetry 0.12) at Yb2. That isn't given as a value, since the f shell may be partly filled, and this calculation can't be relied on for which of its orbitals are filled.", "By Löwdin's projections, S3's p orbital along the axis of Vzz holds 1.54 electrons, and the two across it 1.59 each on average; S4's p orbital along the axis of Vzz holds 1.60 electrons, and the two across it 1.57 each on average; S5's p orbital along the axis of Vzz holds 1.62 electrons, and the two across it 1.54 each on average. These counts move charge from anions to cations, so they compare only between sites with like neighbours, and to about 0.03 electron. In our tests an imbalance of under 0.2 electron followed the gradient poorly.", "Where the asymmetry is near 1, Vzz's sign and axis say little.", "The remaining notes are on the crystal's structure and ground state.", "The crystal's relaxation moved far from the starting structure.", "Four compounds that might be among its lowest competing phases went uncalculated, so the energy above the hull may be too low.", "The magnetic order is undecided, since the lowest states are too close to rank with confidence.", "With an open 4f shell on Yb, the crystal may really have a gap: in our tests r²SCAN left none in NaYbS₂, to which HSE06 gave 2.2 eV."]}, "run_times": {"this_property": ["Our DFT code, r²SCAN+rVV10 single point with electric field gradients, with its SCF unconverged, 3 runs (20 atoms, spin-polarised): from 13 min (210 k-points) to 40 min (400 k-points) on 16 vCPUs (AMD EPYC), summing to 79 min.", "Our DFT code, r²SCAN+rVV10 single point with electric field gradients (20 atoms, 400 k-points, spin-polarised): 29 min on 32 vCPUs (AMD EPYC).", "Our DFT code, r²SCAN+rVV10 single point with electric field gradients (20 atoms, 210 k-points, spin-polarised): 9.6 min on 16 vCPUs (AMD EPYC).", "Our DFT code, r²SCAN+rVV10 single point, with its SCF unconverged (20 atoms, 210 k-points, spin-polarised): 12 min on 16 vCPUs (AMD EPYC).", "Our DFT code, r²SCAN+rVV10 single point (20 atoms, 210 k-points, spin-polarised): 13 min on 32 vCPUs (AMD EPYC).", "Together these used 49 vCPU-hours."]}}